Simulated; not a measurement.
{"material": "Fd-3m LaNi₂(110) on P-62m Pd₂Si(10-10)", "family": "joints between two conductors", "design": {"substrate": "Pd2Si", "film": "LaNi2", "fit": 1}, "method": "One abrupt interface between two stoichiometric slabs in vacuum, at 0 K, with the film strained to the substrate. Indices are on the axes of each space group's standard setting. Each crystal was relaxed beforehand in r²SCAN+rVV10 in VASP. The learned potential PET-MAD ranked its faces and endings, and with D3 chose the arrangement, and but for magnetic metals and some other magnets set the film's thinning and inner displacements and each slab's far face, which DFT holds as they are. r²SCAN+rVV10 in our DFT code (PAW, 480 eV, dipole correction) relaxed up to 6 Å on each side of the interface, and the same atoms of each slab alone, for up to three pairs of endings. The values are those of the pair whose joined cell has the lowest energy in that DFT, once their unlike far faces are allowed for. The joined cells have the same atoms, and what one far face costs more than another is taken from single points of the same method, on slabs as wide as one repeat of the ending, which have those far faces, as the potential relaxed them, under the same top.", "check_against_measurements": {"summary": "The works were compared with published values for 30 pairs. The 6 pairs of solid elements, whose values rest on estimated surface energies, were 0.27 J/m² off (root mean square), but the 24 of a metal on a carbide, nitride or boride, mostly measured as liquid drops and then raised by 28% (the median by which the solid metals' calculated surface energies exceed their liquids' measured surface tensions), were 1.3 J/m² too high on average, and their differences hardly beat predicting none (1.15 against 1.26 J/m²). The work functions of 41 faces, nearly all of elements, were 0.31 eV off, and 0.11 eV too low on average. Works between other compounds, and the distance, are unchecked. About a fifth of the library was added after this comparison: most of its magnets, ordered alloys and semimetals, every crystal of over 24 atoms, and those with Pr, Nd or a noble gas.", "properties": {"work of separation": {"bar": "missed, with an error in a change of 1.18 J/m², against a bar of 0.45 and 1.44 for predicting no change", "least_change_taken_as_resolved": "1.45 J/m²"}, "contact potential": {"bar": "missed, with an error in a change of 0.41 eV, against a bar of 0.30 and 0.82 for predicting no change", "least_change_taken_as_resolved": "0.45 eV"}}}, "warnings": ["Nothing tests how far the two crystals would react in time, or whether this interface could be grown. Other faces, endings or oxygen contents can give very different values."], "caution": "Some of these results are doubtful; see the notes after them.", "substrate": {"formula": "Pd2Si", "space_group": "P-62m", "lattice_lengths_A": [6.466, 6.466, 3.492], "face": "(10-10)", "cells_in_the_ending": 1, "outer_planes_before_relaxing": "Pd, Si at 0.3 Å, Pd at 0.7 Å, Pd₂Si at 2.2 Å", "on_the_relaxed_bare_face": "each element's outermost atom lies at a depth of 0.0 Å for Pd and 0.3 Å for Si", "bare_work_function_eV": 4.73}, "film": {"formula": "LaNi2", "space_group": "Fd-3m", "lattice_lengths_A": [7.277, 7.277, 7.277], "face": "(110)", "cells_in_the_ending": 1, "outer_planes_before_relaxing": "Ni₂, La₂Ni₂ at 1.3 Å, Ni₂ at 2.6 Å", "on_the_relaxed_bare_face": "each element's outermost atom lies at a depth of 0.0 Å for La and 1.2 Å for Ni", "note": "The lattice lengths are the unstrained crystal's, and the bare levels the strained film's.", "bare_work_function_eV": 2.43}, "fit": "3 cells of LaNi₂(110) on 5 of Pd₂Si(10-10), with [001] along [1-213], in 112.9 Å² and 225 atoms; the film is strained by +3.5% and −2.9% in the plane and −0.1% along its normal", "values": {"work_of_separation_J_per_m2": 2.98, "shortest_distance_across_A": 2.2, "contact_potential_eV": -2.3}, "standard_errors": {"work_of_separation_J_per_m2": 0.02, "contact_potential_eV": 0.02, "shortest_distance_across_A": 0.01}, "definitions": {"work_of_separation_J_per_m2": "The energy to part the interface into two relaxed slabs, with the film still strained.", "shortest_distance_across_A": "The shortest distance between an atom of the substrate and one of the film.", "contact_potential_eV": "The film's work function less the substrate's, on the bare faces that join.", "standard_errors": "Rough allowances for tied endings, a field in a slab, charge in r²SCAN's bands or a semimetal's gap on the k-mesh. They aren't statistical, and leave out the method's own error."}, "search": ["the learned potential PET-MAD, with D3's dispersion, relaxed 48 placings of 6 pairs of endings, and has a work of separation of 3.41 J/m² for this one", "Pd₂Si ends, before relaxing and in one cell of its face, in Pd, Si at 0.3 Å, Pd at 0.7 Å, Pd₂Si at 2.2 Å", "LaNi₂ ends, before relaxing and in one cell of its face, in Ni₂, La₂Ni₂ at 1.3 Å, Ni₂ at 2.6 Å"], "other_endings": null, "bonding": "shortest distance across 2.20 Å (Ni–Si, the film's atom first); contacts within 1.17 times their covalent radii and 0.7 Å of both atoms' shortest: Ni–Si 6.2 per nm² at 2.20–2.46 Å, Ni–Pd 13.3 per nm² at 2.46–2.90 Å, La–Pd 9.7 per nm² at 2.73–3.40 Å, La–Si 1.8 per nm² at 3.14–3.22 Å", "structure": {"cell_A": [[3.492, 6.466, 0.0], [-13.967, 6.466, 0.0], [0.0, 0.0, 43.2]], "symbols": "Pd Si Pd Pd Pd Si Pd Si Pd Pd Si Pd Pd Pd Si Pd Si Pd Pd Si Pd Pd Pd Si Pd Si Pd Pd Si Pd Pd Pd Si Pd Si Pd Pd Si Pd Pd Pd Si Pd Si Pd Pd Si Pd Pd Pd Si Pd Si Pd Pd Si Pd Pd Pd Si Pd Si Pd Pd Si Pd Pd Pd Si Pd Si Pd Pd Si Pd Pd Pd Si Pd Si Pd Pd Si Pd Pd Pd Si Pd Si Pd Pd Si Pd Pd Pd Si Pd Si Pd Pd Si Pd Pd Pd Si Pd Si Pd Pd Si Pd Pd Pd Si Pd Si Pd Pd Si Pd Pd Pd Si Pd Si Pd Pd Si Pd Pd Pd Si Pd Si Pd La La Ni Ni Ni Ni La La Ni Ni Ni Ni La La Ni Ni Ni Ni La La Ni Ni Ni Ni La La Ni Ni Ni Ni La La Ni Ni Ni Ni La La Ni Ni Ni Ni La La Ni Ni Ni Ni La La Ni Ni Ni Ni La La Ni Ni Ni Ni La La Ni Ni Ni Ni La La Ni Ni Ni Ni La La Ni Ni Ni Ni La La Ni Ni Ni Ni La La Ni Ni Ni Ni", "substrate_atoms": 135, "positions_from_the_learned_potential_A": [[-10.48, 11.25, 7.4], [-8.73, 9.64, 7.66], [-8.73, 7.23, 7.87], [-10.48, 8.96, 9.36], [-8.73, 11.24, 9.53], [-10.48, 6.46, 9.34], [-8.73, 7.32, 10.88], [-8.72, 9.67, 11.3], [-10.48, 11.71, 11.67], [-10.48, 8.43, 12.79], [-12.22, 6.47, 13.13], [-8.73, 10.55, 13.51], [-10.48, 12.24, 15.0], [-8.73, 7.99, 15.0], [-10.48, 9.7, 15.0], [-8.73, 10.55, 16.48], [-8.73, 6.47, 16.86], [-10.48, 8.43, 17.2], [-10.49, 11.79, 18.19], [-8.72, 9.59, 18.64], [-8.69, 7.24, 19.13], [-10.5, 8.85, 20.46], [-8.91, 11.18, 20.35], [-10.58, 6.37, 20.59], [-8.96, 7.09, 22.29], [-8.98, 9.56, 22.27], [-10.42, 11.46, 22.67], [-6.99, 11.25, 7.4], [-5.24, 9.64, 7.66], [-5.24, 7.23, 7.87], [-6.98, 8.96, 9.36], [-8.73, 4.77, 9.53], [-6.99, 6.46, 9.34], [-5.24, 7.32, 10.88], [-5.23, 9.67, 11.3], [-10.48, 5.25, 11.67], [-6.98, 8.43, 12.79], [-8.73, 6.47, 13.13], [-8.73, 4.09, 13.51], [-10.48, 5.78, 15.0], [-5.24, 7.99, 15.0], [-6.98, 9.7, 15.0], [-8.73, 4.09, 16.48], [-5.24, 6.47, 16.86], [-6.98, 8.43, 17.2], [-10.48, 5.2, 18.36], [-5.27, 9.72, 18.72], [-5.29, 7.39, 19.15], [-7.11, 9.0, 20.64], [-8.69, 4.79, 20.54], [-6.99, 6.53, 20.79], [-5.18, 7.52, 22.1], [-5.24, 9.87, 22.46], [-7.25, 11.23, 22.46], [-6.99, 4.78, 7.4], [-5.24, 3.17, 7.66], [-1.75, 7.23, 7.87], [-3.49, 8.96, 9.36], [-5.24, 4.77, 9.53], [-3.49, 6.46, 9.34], [-1.75, 7.32, 10.88], [-5.23, 3.21, 11.3], [-6.98, 5.25, 11.67], [-3.49, 8.43, 12.79], [-5.24, 6.47, 13.13], [-5.24, 4.09, 13.51], [-6.98, 5.78, 15.0], [-1.75, 7.99, 15.0], [-6.98, 3.23, 15.0], [-5.24, 4.09, 16.48], [-1.75, 6.47, 16.86], [-3.49, 8.43, 17.2], [-6.94, 5.18, 18.38], [-5.24, 3.3, 18.72], [-1.72, 7.33, 19.08], [-3.39, 9.1, 20.56], [-5.11, 4.95, 20.6], [-3.43, 6.66, 20.58], [-1.47, 7.4, 22.15], [-5.23, 3.28, 22.26], [-6.84, 5.07, 22.83], [-0.0, 4.78, 7.4], [-12.22, 9.64, 7.66], [-12.22, 7.23, 7.87], [-0.0, 2.49, 9.36], [1.74, 4.77, 9.53], [-10.48, 12.92, 9.34], [-12.22, 7.32, 10.88], [-12.21, 9.67, 11.3], [-0.0, 5.25, 11.67], [0.0, 1.96, 12.79], [1.75, 6.47, 13.13], [1.75, 4.09, 13.51], [-0.0, 5.78, 15.0], [-12.22, 7.99, 15.0], [0.0, 3.23, 15.0], [1.75, 4.09, 16.48], [-12.22, 6.47, 16.86], [-0.0, 1.96, 17.2], [-0.01, 5.2, 18.38], [-12.23, 9.65, 18.66], [-12.25, 7.3, 19.09], [0.02, 2.59, 20.59], [1.91, 4.74, 20.4], [-13.91, 6.56, 20.64], [-12.21, 7.28, 22.33], [-11.94, 9.64, 22.33], [0.23, 4.86, 22.54], [-3.5, 4.78, 7.4], [-1.75, 3.17, 7.66], [1.74, 7.23, 7.87], [-3.49, 2.49, 9.36], [-1.75, 4.77, 9.53], [-0.0, 6.46, 9.34], [-1.75, 0.86, 10.88], [-1.74, 3.21, 11.3], [-3.49, 5.25, 11.67], [-3.49, 1.96, 12.79], [-1.75, 6.47, 13.13], [-1.75, 4.09, 13.51], [-3.49, 5.78, 15.0], [-1.75, 1.52, 15.0], [-3.49, 3.23, 15.0], [-1.75, 4.09, 16.48], [1.75, 6.47, 16.86], [-3.49, 1.96, 17.2], [-3.5, 5.28, 18.33], [-1.7, 3.3, 18.78], [-1.72, 0.88, 19.13], [-3.51, 2.63, 20.29], [-1.84, 4.87, 20.64], [0.05, 6.41, 20.56], [1.81, 7.14, 22.09], [-0.32, 2.57, 23.3], [-2.65, 3.03, 22.85], [-8.61, 11.75, 35.8], [1.96, 4.11, 35.8], [-0.42, 2.54, 35.29], [-12.06, 7.92, 35.24], [-0.16, 0.27, 34.36], [-9.98, 9.11, 34.36], [1.16, 2.87, 32.94], [-11.29, 6.51, 32.94], [-10.31, 11.16, 33.13], [1.33, 5.77, 33.2], [-10.01, 9.04, 31.74], [-0.14, 0.35, 31.74], [-8.75, 11.45, 30.47], [2.08, 4.4, 30.47], [-0.42, 2.54, 30.47], [-12.06, 7.92, 30.47], [-0.12, 0.36, 29.22], [-10.02, 8.99, 29.18], [1.18, 2.74, 27.95], [-11.27, 6.47, 27.83], [-10.29, 11.13, 27.88], [1.38, 5.77, 27.94], [-10.03, 9.07, 26.52], [-0.17, 0.29, 26.72], [-8.56, 11.63, 25.01], [1.97, 4.35, 25.25], [-0.52, 2.46, 25.66], [-12.13, 7.94, 25.36], [-0.18, 0.56, 24.31], [-10.35, 8.86, 23.94], [0.7, 7.44, 35.8], [-2.69, 6.26, 35.8], [-5.07, 4.69, 35.29], [-2.74, 3.61, 35.24], [-4.81, 2.43, 34.36], [-0.67, 4.8, 34.36], [-3.5, 5.02, 32.94], [-1.98, 2.2, 32.94], [-1.0, 6.85, 33.13], [-3.33, 7.92, 33.2], [-0.69, 4.73, 31.74], [-4.8, 2.5, 31.74], [0.57, 7.14, 30.47], [-2.57, 6.56, 30.47], [-5.07, 4.7, 30.47], [-2.75, 3.61, 30.47], [-4.79, 2.57, 29.26], [-0.69, 4.69, 29.28], [-3.17, 5.51, 27.32], [-2.12, 2.29, 27.93], [-0.89, 6.88, 28.0], [-3.36, 8.04, 28.01], [-0.56, 4.71, 26.87], [-4.86, 2.44, 26.79], [0.23, 7.09, 24.98], [-3.3, 5.55, 23.56], [-5.19, 4.62, 25.65], [-2.9, 3.43, 25.62], [-4.79, 2.72, 24.33], [-1.05, 4.44, 24.6], [-3.96, 9.59, 35.8], [-7.35, 8.42, 35.8], [-9.73, 6.85, 35.29], [-7.4, 5.77, 35.24], [-9.47, 4.58, 34.36], [-5.33, 6.95, 34.36], [-8.15, 7.18, 32.94], [-6.64, 4.35, 32.94], [-5.65, 9.0, 33.13], [-7.98, 10.08, 33.2], [-5.35, 6.88, 31.74], [-9.45, 4.66, 31.74], [-4.09, 9.29, 30.47], [-7.23, 8.71, 30.47], [-9.73, 6.85, 30.47], [-7.4, 5.77, 30.47], [-9.44, 4.73, 29.21], [-5.35, 6.87, 29.26], [-8.15, 7.3, 27.76], [-6.56, 4.46, 27.96], [-5.67, 9.06, 27.92], [-7.99, 10.09, 27.79], [-5.43, 6.96, 26.81], [-9.43, 4.63, 26.67], [-3.86, 9.01, 25.14], [-7.32, 8.43, 24.6], [-9.72, 6.87, 25.25], [-7.39, 5.7, 25.59], [-9.04, 4.71, 24.31], [-5.48, 6.64, 24.48]], "relaxed_positions_A": [[-10.48, 11.25, 7.4], [-8.73, 9.64, 7.66], [-8.73, 7.23, 7.87], [-10.48, 8.96, 9.36], [-8.73, 11.24, 9.53], [-10.48, 6.46, 9.34], [-8.73, 7.32, 10.88], [-8.72, 9.67, 11.3], [-10.48, 11.71, 11.67], [-10.48, 8.43, 12.79], [-12.22, 6.47, 13.13], [-8.73, 10.55, 13.51], [-10.48, 12.24, 15.0], [-8.73, 7.99, 15.0], [-10.48, 9.7, 15.0], [-8.73, 10.55, 16.48], [-8.73, 6.47, 16.86], [-10.48, 8.43, 17.2], [-10.49, 11.82, 18.22], [-8.72, 9.62, 18.65], [-8.72, 7.27, 19.13], [-10.49, 8.88, 20.52], [-8.89, 11.18, 20.39], [-10.56, 6.38, 20.6], [-8.97, 7.12, 22.28], [-8.95, 9.57, 22.32], [-10.44, 11.44, 22.68], [-6.99, 11.25, 7.4], [-5.24, 9.64, 7.66], [-5.24, 7.23, 7.87], [-6.98, 8.96, 9.36], [-8.73, 4.77, 9.53], [-6.99, 6.46, 9.34], [-5.24, 7.32, 10.88], [-5.23, 9.67, 11.3], [-10.48, 5.25, 11.67], [-6.98, 8.43, 12.79], [-8.73, 6.47, 13.13], [-8.73, 4.09, 13.51], [-10.48, 5.78, 15.0], [-5.24, 7.99, 15.0], [-6.98, 9.7, 15.0], [-8.73, 4.09, 16.48], [-5.24, 6.47, 16.86], [-6.98, 8.43, 17.2], [-10.48, 5.21, 18.36], [-5.26, 9.73, 18.72], [-5.27, 7.4, 19.17], [-7.11, 9.02, 20.61], [-8.69, 4.78, 20.55], [-7.01, 6.54, 20.78], [-5.21, 7.51, 22.13], [-5.25, 9.86, 22.49], [-7.23, 11.24, 22.49], [-6.99, 4.78, 7.4], [-5.24, 3.17, 7.66], [-1.75, 7.23, 7.87], [-3.49, 8.96, 9.36], [-5.24, 4.77, 9.53], [-3.49, 6.46, 9.34], [-1.75, 7.32, 10.88], [-5.23, 3.21, 11.3], [-6.98, 5.25, 11.67], [-3.49, 8.43, 12.79], [-5.24, 6.47, 13.13], [-5.24, 4.09, 13.51], [-6.98, 5.78, 15.0], [-1.75, 7.99, 15.0], [-6.98, 3.23, 15.0], [-5.24, 4.09, 16.48], [-1.75, 6.47, 16.86], [-3.49, 8.43, 17.2], [-6.93, 5.23, 18.39], [-5.27, 3.32, 18.73], [-1.73, 7.34, 19.1], [-3.39, 9.1, 20.57], [-5.13, 4.94, 20.66], [-3.43, 6.65, 20.6], [-1.49, 7.46, 22.16], [-5.33, 3.33, 22.37], [-6.92, 5.11, 22.83], [-0.0, 4.78, 7.4], [-12.22, 9.64, 7.66], [-12.22, 7.23, 7.87], [-0.0, 2.49, 9.36], [1.74, 4.77, 9.53], [-10.48, 12.92, 9.34], [-12.22, 7.32, 10.88], [-12.21, 9.67, 11.3], [-0.0, 5.25, 11.67], [0.0, 1.96, 12.79], [1.75, 6.47, 13.13], [1.75, 4.09, 13.51], [0.0, 5.78, 15.0], [-12.22, 7.99, 15.0], [0.0, 3.23, 15.0], [1.75, 4.09, 16.48], [-12.22, 6.47, 16.86], [0.0, 1.96, 17.2], [-0.01, 5.22, 18.4], [-12.23, 9.69, 18.67], [-12.22, 7.33, 19.1], [0.02, 2.59, 20.56], [1.88, 4.75, 20.43], [-13.92, 6.54, 20.58], [-12.25, 7.29, 22.28], [-12.0, 9.65, 22.36], [0.21, 4.91, 22.57], [-3.5, 4.78, 7.4], [-1.75, 3.17, 7.66], [1.74, 7.23, 7.87], [-3.49, 2.49, 9.36], [-1.75, 4.77, 9.53], [-0.0, 6.46, 9.34], [-1.75, 0.86, 10.88], [-1.74, 3.21, 11.3], [-3.49, 5.25, 11.67], [-3.49, 1.96, 12.79], [-1.75, 6.47, 13.13], [-1.75, 4.09, 13.51], [-3.49, 5.78, 15.0], [-1.75, 1.52, 15.0], [-3.49, 3.23, 15.0], [-1.75, 4.09, 16.48], [1.75, 6.47, 16.86], [-3.49, 1.96, 17.2], [-3.52, 5.29, 18.35], [-1.69, 3.31, 18.77], [-1.74, 0.89, 19.13], [-3.52, 2.66, 20.23], [-1.82, 4.87, 20.67], [0.05, 6.46, 20.59], [1.88, 7.18, 22.11], [-0.39, 2.59, 23.26], [-2.74, 3.08, 22.8], [-8.61, 11.71, 35.85], [1.96, 4.07, 35.85], [-0.42, 2.5, 35.34], [-12.05, 7.89, 35.29], [-0.15, 0.24, 34.41], [-9.98, 9.08, 34.41], [1.16, 2.84, 32.99], [-11.29, 6.47, 32.99], [-10.31, 11.13, 33.19], [1.33, 5.73, 33.25], [-10.0, 9.0, 31.79], [-0.14, 0.31, 31.79], [-8.74, 11.41, 30.52], [2.08, 4.37, 30.52], [-0.42, 2.51, 30.52], [-12.06, 7.89, 30.52], [-0.12, 0.33, 29.25], [-10.02, 8.97, 29.21], [1.18, 2.72, 27.98], [-11.26, 6.43, 27.85], [-10.29, 11.11, 27.94], [1.38, 5.73, 27.99], [-10.01, 9.05, 26.58], [-0.17, 0.26, 26.74], [-8.58, 11.61, 25.03], [2.0, 4.33, 25.28], [-0.47, 2.42, 25.67], [-12.09, 7.91, 25.41], [-0.13, 0.57, 24.3], [-10.35, 8.86, 24.0], [0.7, 7.4, 35.85], [-2.69, 6.23, 35.85], [-5.07, 4.66, 35.34], [-2.74, 3.58, 35.29], [-4.81, 2.39, 34.41], [-0.67, 4.77, 34.41], [-3.5, 4.99, 32.99], [-1.98, 2.16, 32.99], [-1.0, 6.81, 33.19], [-3.33, 7.89, 33.25], [-0.69, 4.69, 31.79], [-4.8, 2.47, 31.79], [0.57, 7.1, 30.52], [-2.57, 6.53, 30.52], [-5.07, 4.66, 30.52], [-2.75, 3.58, 30.52], [-4.77, 2.55, 29.29], [-0.68, 4.65, 29.3], [-3.22, 5.36, 27.48], [-2.1, 2.2, 27.94], [-0.91, 6.85, 28.02], [-3.35, 8.01, 28.05], [-0.56, 4.72, 26.86], [-4.85, 2.42, 26.82], [0.29, 7.06, 24.94], [-3.27, 5.62, 23.65], [-5.18, 4.6, 25.67], [-2.9, 3.38, 25.62], [-4.79, 2.65, 24.39], [-1.07, 4.38, 24.61], [-3.96, 9.56, 35.85], [-7.35, 8.38, 35.85], [-9.73, 6.81, 35.34], [-7.4, 5.73, 35.29], [-9.47, 4.55, 34.41], [-5.33, 6.92, 34.41], [-8.15, 7.15, 32.99], [-6.64, 4.32, 32.99], [-5.65, 8.97, 33.19], [-7.98, 10.05, 33.25], [-5.35, 6.85, 31.79], [-9.45, 4.62, 31.79], [-4.09, 9.26, 30.52], [-7.23, 8.68, 30.52], [-9.73, 6.82, 30.52], [-7.4, 5.73, 30.52], [-9.43, 4.69, 29.24], [-5.35, 6.85, 29.29], [-8.15, 7.29, 27.79], [-6.57, 4.44, 28.01], [-5.66, 9.03, 27.96], [-7.98, 10.07, 27.85], [-5.38, 6.94, 26.82], [-9.42, 4.6, 26.69], [-3.9, 9.01, 25.18], [-7.28, 8.51, 24.7], [-9.71, 6.88, 25.29], [-7.37, 5.69, 25.62], [-9.04, 4.77, 24.34], [-5.52, 6.6, 24.47]], "largest_force_eV_per_A": 0.021}, "notes_on_the_results": {"warnings": ["The joined cell has rearranged, moving an atom of Pd in Pd₂Si by 2.2 Å and an atom of La in LaNi₂ by 2.1 Å, and another search could end elsewhere.", "The crystals have begun to react or mix, and the values include that. These atoms have lost at least half of their shortest bonds to their own crystal, and are bonded to the other: 1 La of LaNi₂ (from Ni to Pd).", "Alone, the slab of LaNi₂ has rearranged, moving an atom of Ni by 3.1 Å. Its bare levels are that slab's, and the work is measured against it.", "The comparison with measurements ranked the pairs of endings by their works of separation less the learned potential's costs of cutting their faces, and wasn't repeated with this ranking.", "Another pair of endings ties with the first in this ranking, so its values could have come first."], "why_null": "Values of other_endings that aren't known to be sound are left out."}, "run_times": ["structure search with the learned potential PET-MAD and D3 (225 atoms): 442 s on 16 vCPUs (AMD EPYC).", "r²SCAN+rVV10 relaxation of a slab in our DFT code, 6 runs (135 to 225 atoms): 221 to 1,662 s each on 16 vCPUs (AMD EPYC, Intel Xeon).", "r²SCAN+rVV10 single point of a slab in our DFT code, 6 runs (135 to 225 atoms): 199 to 1,695 s each on 16 vCPUs (Intel Xeon).", "r²SCAN+rVV10 relaxation of a slab in our DFT code (90 atoms): 2,983 s on 16 vCPUs (Intel Xeon).", "r²SCAN+rVV10 single point of a slab in our DFT code (90 atoms): 481 s on 16 vCPUs (AMD EPYC).", "r²SCAN+rVV10 single points of two or three slabs that differ in their far faces, for the ranking, in our DFT code, 2 runs (27 to 36 atoms): 296 to 324 s each on 16 vCPUs (Intel Xeon)."]}